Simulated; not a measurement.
{"formula": "TmZn2", "space_group": "Imma", "property": "phonon spectrum", "method": {"name": "harmonic phonons by finite displacements in r²SCAN", "program": "Our DFT code for the forces and phonopy 4.13 for the interpolation, with our own scripts for the force constants and sums", "known_error": "In our tests on crystals that r²SCAN makes metals without moments, the entropy at 298 K was typically 2% from the measured one and at worst 13% too low (13 crystals), the highest optical frequency at Γ, without any longitudinal shift, typically 4% and at worst 14% (14), and the zone's boundary wasn't tested."}, "notes": ["The force constants are from frozen waves at 10 distinct wavevectors, on a superlattice that is at least 13 Å across.", "The electrons are smeared by 0.15 eV, which weakens any anomaly that comes from the Fermi surface.", "The sums over the modes are given whether or not the crystal survives to each temperature, and leave out anharmonicity, thermal expansion and the electrons' part.", "The sums also lack the part of the 4f electrons that are held in the core.", "The k-points can move a metal's low modes far: in our tests a denser mesh raised one by half in one metal, and made a large imaginary one real in another.", "An instability that the Fermi surface causes between the calculated wavevectors could be missed, as could a weak one to a uniform strain.", "The Debye temperature is that of a Debye spectrum with the same mean frequency, and can lie far from the usual one, which rests on the sound waves.", "The dispersion's lines are in the reciprocal axes of the conventional cell, and run from Γ up to the wave that doubles the primitive cell. A point with * is interpolated, which is least sure for the lowest branches, and can make a real mode imaginary.", "Wavevectors q are in the reciprocal axes of the conventional cell.", "Our tests of these vibrations against measurement had no crystal with a partly filled 4f shell in the core.", "The remaining notes are on the crystal's structure and ground state.", "Tm is calculated as trivalent, with its 4f electrons held in the core, so their moment and levels are left out. Its PAW file is pslibrary's, regenerated with an added f projector that was set by agreement with VASP."], "caution": "The crystal's structure or ground state is in some doubt; see the notes after the results.", "values": {"has_imaginary_modes": false, "highest_frequency_cm-1": 215, "optical_frequencies_at_gamma_cm-1": [50, 83, 86, 103, 113, 122, 126, 132, 133, 134, 164, 184, 204, 211, 212], "frequencies_at_zone_boundary_cm-1": {"q = (0, 1/2, 1/2)": [52, 57, 62, 75, 97, 99, 104, 108, 110, 120, 121, 129, 137, 147, 195, 197, 209, 212], "q = (1/2, 0, 1/2)": [56, 74, 76, 77, 84, 91, 105, 108, 110, 113, 121, 132, 158, 162, 186, 190, 207, 210], "q = (1/2, 1/2, 0)": [68, 68, 81, 81, 91, 91, 103, 103, 119, 119, 134, 134, 154, 154, 188, 188, 210, 210], "q = (0, 0, 1)": [75, 79, 86, 86, 87, 93, 100, 101, 105, 116, 116, 121, 122, 164, 180, 203, 210, 212]}, "dispersion_cm-1": {"(ζ, 0, 0)": {"ζ = 0": [0, 0, 0, 50, 83, 86, 103, 113, 122, 126, 132, 133, 134, 164, 184, 204, 211, 212], "ζ = 1/4*": [43, 48, 60, 72, 81, 94, 105, 115, 120, 129, 133, 134, 136, 165, 172, 205, 207, 215], "ζ = 1/2*": [61, 68, 68, 74, 86, 99, 106, 108, 115, 117, 129, 134, 152, 154, 185, 190, 210, 211], "ζ = 3/4*": [65, 73, 74, 79, 85, 95, 102, 103, 114, 118, 121, 128, 132, 169, 176, 203, 204, 211], "ζ = 1": [75, 79, 86, 86, 87, 93, 100, 101, 105, 116, 116, 121, 122, 164, 180, 203, 210, 212]}, "(0, ζ, 0)": {"ζ = 0": [0, 0, 0, 50, 83, 86, 103, 113, 122, 126, 132, 133, 134, 164, 184, 204, 211, 212], "ζ = 1/4*": [24, 24, 44, 58, 84, 90, 102, 113, 117, 124, 130, 132, 136, 164, 184, 204, 210, 212], "ζ = 1/2*": [48, 48, 72, 80, 84, 90, 101, 109, 110, 119, 127, 129, 135, 164, 184, 203, 210, 212], "ζ = 3/4*": [68, 68, 82, 84, 85, 93, 104, 105, 105, 111, 122, 123, 128, 164, 181, 203, 210, 212], "ζ = 1": [75, 79, 86, 86, 87, 93, 100, 101, 105, 116, 116, 121, 122, 164, 180, 203, 210, 212]}, "(0, 0, ζ)": {"ζ = 0": [0, 0, 0, 50, 83, 86, 103, 113, 122, 126, 132, 133, 134, 164, 184, 204, 211, 212], "ζ = 1/4*": [27, 28, 42, 50, 85, 89, 105, 112, 119, 125, 130, 131, 136, 157, 188, 202, 210, 212], "ζ = 1/2*": [52, 53, 57, 73, 86, 96, 107, 109, 109, 122, 127, 129, 140, 143, 195, 197, 211, 211], "ζ = 3/4*": [71, 72, 74, 85, 85, 94, 99, 103, 108, 117, 121, 124, 129, 153, 188, 201, 210, 212], "ζ = 1": [75, 79, 86, 86, 87, 93, 100, 101, 105, 116, 116, 121, 122, 164, 180, 203, 210, 212]}}, "density_of_states": {"bin_width_cm-1": 20, "percent_of_modes": [0, 1, 5, 15, 13, 19, 17, 6, 3, 8, 13]}, "mean_frequency_cm-1": 125, "mean_frequency_by_element_cm-1": {"Tm": 89, "Zn": 143}, "debye_temperature_of_the_mean_frequency_K": 240, "widest_gap_cm-1": 0, "zero_point_energy_meV_per_atom": 23.2, "vibrational_free_energy_meV_per_atom": {"50 K": 22, "100 K": 17, "200 K": -8, "298 K": -44, "600 K": -199, "1000 K": -464}, "vibrational_entropy_J_per_K_mol_atoms": {"50 K": 5.3, "100 K": 15.7, "200 K": 30.5, "298 K": 40.0, "600 K": 57.1, "1000 K": 69.8}, "isochoric_heat_capacity_J_per_K_mol_atoms": {"50 K": 10.5, "100 K": 18.9, "200 K": 23.1, "298 K": 24.1, "600 K": 24.7, "1000 K": 24.9}, "isochoric_specific_heat_at_298_K_J_per_g_K": 0.241, "mean_on_site_force_constant_N_per_m": {"Tm": 87, "Zn": 87}, "rms_displacement_along_one_axis_at_298_K_Å": {"Tm": 0.087, "Zn": 0.093}, "rms_displacement_along_one_axis_at_0_K_Å": {"Tm": 0.035, "Zn": 0.045}, "rms_displacement_by_axis_at_298_K_Å": {"Tm": {"a": 0.09, "b": 0.08, "c": 0.092}, "Zn": {"a": 0.082, "b": 0.111, "c": 0.084}}}, "structure": {"cell": {"a": 4.375, "b": 6.907, "c": 7.481}, "sites": [["Tm", "4e", 0, 0.25, 0.0269], ["Zn", "8h", 0, 0.0403, 0.666]], "relaxed_in": "r²SCAN", "starting_structure": "a measured one from the Crystallography Open Database"}, "ground_state": {"method": "r²SCAN", "program": "our DFT code", "energy_above_hull_meV_per_atom": 0, "magnetic_order_without_4f_moments": "none"}, "notes_on_the_results": {"notes": ["The zone's boundary is listed only where a wave doubles the cell. The softest mode there has 74% of its kinetic energy on Tm and 26% on Zn. Tm moves furthest.", "The spectrum has no gap wider than 6 cm⁻¹.", "The remaining notes are on the crystal's structure and ground state.", "Learned potentials relaxed some other structures of this formula and put them higher, and DFT didn't calculate them, so one may still be lower."]}, "run_times": {"this_property": ["Our DFT code, r²SCAN single point (6 atoms, 768 k-points): 22 s on 4 vCPUs (AMD EPYC).", "Our DFT code, r²SCAN single point, 50 runs: from 14 s (6 atoms, 768 k-points) to 7.7 min (36 atoms, 128 k-points) on 16 vCPUs, summing to 97 min.", "phonopy, phonon spectrum and thermal properties from given force constants (6 atoms): 2 s on 4 vCPUs (Intel Xeon).", "phonopy, phonon density of states from given force constants (6 atoms): 2 s on 4 vCPUs (Intel Xeon).", "phonopy, phonon dispersion from given force constants (6 atoms): 1 s on 4 vCPUs (Intel Xeon).", "Together these used 26 vCPU-hours."]}}